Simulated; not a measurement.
{"formula": "ZrOTe", "space_group": "P4/nmm", "property": "point defect", "of": {"defect": "Al on Zr's site"}, "method": {"name": "HSE06 supercell at one k-point, with the atoms held where r²SCAN+rVV10 left them after a search in PBEsol, and corrected for its size", "program": "VASP 6.6.1, with our DFT code for the band gap and the permittivities, and pydefect 0.10.1 for the correction"}, "notes": ["Charges from +1 to −1 were calculated, in a supercell of 48 atoms whose images lie 10.3 Å apart. There, at one mean-value k-point, away from Γ, VASP relaxed eight defect structures with PBEsol, and then, with r²SCAN+rVV10, the best at each charge that the defect held. A relaxation stops, often at its first step in the second functional, once it is predicted to gain under 4 meV more in the first or 8 meV in the second, and that gain is counted. One that runs out of steps may have up to 50 meV left. The size correction (after Kumagai and Oba) uses a static permittivity of 11 to 24 by axis.", "This Al has no valence electron left to give once the defect's charge is −1, so at +1 the further holes are on the host's atoms. Only the nearest neighbours are listed, so longer bonds may be left out.", "The remaining notes are on the crystal's structure and ground state.", "With spin–orbit coupling a gap in r²SCAN+rVV10 is usually too narrow, so it needn't be nearer the real one than the gap without."], "caution": "The crystal's structure or ground state is in some doubt; see the notes after the results.", "structure": {"origin_choice": 2, "cell": {"a": 3.646, "c": 8.987}, "sites": [["Zr", "2c", 0.25, 0.25, 0.1334], ["O", "2a", 0.75, 0.25, 0], ["Te", "2c", 0.25, 0.25, 0.6818]], "relaxed_in": "r²SCAN+rVV10", "starting_structure": "a calculated one from the Alexandria database"}, "values": {"host_band_gap_eV": 1.29, "stable_charges": [1, -1], "transition_levels": [{"charges": "+1/-1", "above_valence_band_eV": 0.35, "below_conduction_band_eV": 0.94}]}, "ground_state": {"method": "r²SCAN+rVV10", "program": "our DFT code", "energy_above_hull_meV_per_atom": 21, "magnetic_order": "none"}, "notes_on_the_results": {"notes": ["VASP then ran HSE06 on two of the defect's structures and on the perfect cell, with the atoms held. Those are the states that were stable in r²SCAN or might become so, and the hybrid hasn't tested any other charge. The valence-band top is the perfect cell's highest level, moved by r²SCAN's step from its k-point to the true top, and the gap of 1.3 eV is HSE06's by our DFT code. These values leave out spin–orbit coupling, which narrows the ground state's gap by 0.23 eV.", "As the Fermi level rises through the gap, the defect's charge goes from +1 to −1. (+1/−1) lies 0.35 eV above the valence-band top and 0.94 eV below the conduction-band bottom. It takes more than one electron at once (negative U), and there the charge 0 lies 0.33 eV higher by a hydrogen-like estimate.", "Counting from the valence-band top, the study from r²SCAN+rVV10's energies, in the same gap, has (+1/−1) at 0.29 eV.", "At a charge of −1, it has 4 O at 1.90 Å, where Zr had 4 O at 2.18 Å and 4 Te at 3.07 Å (of which 4 Te are now 3.35 to 3.46 Å away), and lies 0.5 Å off the site. At a charge of +1, it has 4 O at 1.88 to 1.91 Å and 1 Te at 2.92 Å, where Zr had 4 O at 2.18 Å and 4 Te at 3.07 Å (of which 3 Te are now 3.45 to 4.04 Å away), and lies 0.5 Å off the site, and one Te atom has moved 0.9 Å away from the defect's site.", "The remaining notes are on the crystal's structure and ground state.", "At its size, the gap in r²SCAN+rVV10 is typically 20 to 40% too narrow, by our tests, and can be under half the real one."], "on_the_method": {"known_error": "Only two deep acceptors' levels were checked, which were 0.06 and 0.13 eV deeper than measured."}}, "run_times": {"this_property": ["Our DFT code, r²SCAN single point, 2 runs (6 atoms): 6 s (100 k-points) and 6 s (294 k-points) on 4 vCPUs (AMD EPYC).", "Our DFT code, r²SCAN single point with band energies, 2 runs (6 atoms, 196 k-points): 7 s (bands at 17 k-points) and 11 s (bands at 123 k-points) on 4 vCPUs (AMD EPYC).", "Our DFT code, HSE06 single point with band energies (6 atoms, 128 k-points, bands at 2 k-points): 37 s on 16 vCPUs (Intel Xeon).", "Our DFT code, r²SCAN single point with band energies (6 atoms, 144 k-points, bands at 4 k-points): 7 s on 4 vCPUs (Intel Xeon).", "Our DFT code, r²SCAN DFPT Γ-point phonons, permittivity and Born charges with their ground state (6 atoms, 196 k-points, 1,176-point k-mesh for the density and further k-points of its own for the field's response): 56 s on 16 vCPUs (Intel Xeon).", "pydefect, finite-size charge corrections, 9 runs: 2 to 3 s each on 4 vCPUs, summing to 19 s.", "Its runs, timed or not, include those on the perfect crystal, and the semilocal search for the defect's structures."]}}